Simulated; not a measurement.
{"film": "amorphous In–Ga–Zn oxide (In:Ga:Zn = 10:1:1)", "defect": "an oxygen vacancy", "method": "Plane-wave PAW DFT in VASP 6.6.1, with the potentials In_d, Ga_d_GW, Zn, O and H, at 450 eV, in a periodic amorphous cell of about 72 metal atoms, made self-consistent at the one k-point (¼, ¼, ¼). Each run begins with a rough one in PBEsol, which in a charged cell gives a BRMIX warning, as it starts from neutral atoms. Every run is a single point at a structure that r²SCAN relaxed in our DFT code, in a cell that a learned potential had quenched. A defect's structure is a minimum from a search about one site. It needn't be the lowest there, nor its charge the stable one. The cell has one defect for about 100 O, and a uniform background cancels any charge. Its O are matched to the perfect film's by the least movement, which also names any vacant site, and a distance from the defect is from the nearest of that site and its H. r²SCAN and LAK are meta-GGAs, and HSE06 is a screened hybrid. A quadrupole coupling, as NMR sees it, is C_Q = eQV_zz/h, where V_zz is the largest principal value in size of the electric field gradient at the nucleus, with the atoms at rest and no spin. η is that tensor's asymmetry, from 0 to 1, and near 1 the sign of C_Q means little. Q is 2.85783 for ²H, −25.58 for ¹⁷O, 772 for ¹¹⁵In, 107 for ⁷¹Ga and 122 for ⁶⁷Zn, in mb (Pyykkö, Mol. Phys. 116, 1328, 2018), the last good to 8%. The cores are frozen, so their polarisation is left out. The atoms described are any H, any hydroxyl's O, the nearest metal to any H on metal and, where electrons are trapped, the nearby metal or pair of metals whose spheres gain most s electrons in r²SCAN. Beside an H, those must also match the metals that hold the electrons in our DFT code. If that leaves no O or no metal, the most changed one is added, which is that within 4 Å whose 1s level the defect moves most, up or down. In, Ga and Zn count as bonded to O within 2.65, 2.35 and 2.5 Å, and to H within 2.45, 2.2 and 2.25, and H to O within 1.3.", "film's_making": "The film is modelled by 7 cubic, periodic and stoichiometric cells of 177 atoms, with no surface and no hydrogen of their own. A learned potential cooled each from a melt, at 30 K/ps from 1,900 to 700 K, at no pressure. Most compositions were cooled more slowly, but those like this one then tend to crystallise. 1 more of this film's cells was dropped for beginning to crystallise. r²SCAN relaxed the cells to zero pressure, though a cube keeps a shear stress of about 1 GPa, and aged them: it put a vacancy (neutral, and +2) or a proton at each O, or a hydride beside each metal atom, relaxed, undid that and relaxed again, and kept any form that was over 0.04 eV lower with no O–O or metal–metal bond. A wider search can still find lower ones. A sputtered or ALD film isn't made so, and its structure may differ.", "known_errors": "Against PySCF's r²SCAN with all electrons in 11 small molecules, the gradients at In, Ga and Zn were on average 10 to 12% too small with the usual potentials, and 2 to 4% with semicore ones, which free the next s and p shells. With either they were about 4% too small at O, and 3% too large at H. In four cells of amorphous InGaZnO₄, semicore potentials raised In's by 10%, Ga's by 9% and Zn's by 4%. No value here is corrected for that. In five defects' cells with the usual potentials, a cutoff of 600 eV or four k-points moved an element's in r²SCAN by under 1% on average. No larger cell was tried, and no second code has repeated a film.", "lab_check": "Against seven measured couplings of Zn, Ga and O in crystalline oxides and hydroxides, r²SCAN's median miss was 20%, which misses our bar of 15%, LAK's 20% and HSE06's 18%. r²SCAN's were 20 to 26% too small at three Ga, 43% at the one Zn, and up to 17% too large at three O. With semicore potentials, which we tried afterwards, its median miss was 18%. We found none at In or H, or in a film.", "series": "Quadrupole couplings: oxygen vacancies in amorphous In–Ga–Zn oxide (In:Ga:Zn = 10:1:1)", "cell": {"name": "cell 4, site 170", "atoms_with_no_defect": "In60 Ga6 Zn6 O105", "side_Å": 13.36, "film's_density_g/cm³": 6.57}, "charge": "0", "metals_about_the_vacant_site_in_the_perfect_film": "In3", "atoms_within_4_Å_of_the_defect_or_described_below,_by_their_numbers_in_this_cell,_xyz_in_Å": "the vacant site: 0.00 0.00 0.00; In 39: 0.19 0.97 0.85; In 57: 0.55 -1.82 0.20; O 73: -0.27 1.99 -0.87; In 53: -0.13 0.62 -2.42; O 133: 0.97 -1.43 -2.01; O 144: -2.81 -0.54 0.91; O 78: -0.71 -2.11 2.11; O 95: -1.02 1.35 2.58; O 111: 2.55 -1.53 0.90; O 154: -0.91 -2.92 -0.83; O 151: 1.92 1.79 2.07; O 77: -1.56 -0.58 -3.18; O 175: -3.04 1.10 -1.56; In 18: -2.17 -0.38 2.86; In 5: -2.57 -2.56 0.34; O 97: 1.77 1.38 -2.89; In 35: 3.01 0.00 2.38; In 36: 3.29 1.52 -1.39; Ga 60: 0.00 -3.08 -2.53", "about_this_form": ["A wider search in r²SCAN has since found a lower form at this site and charge.", "In r²SCAN this form's highest filled level lies 0.3 to 0.7 eV under the conduction edge. ", "The perfect film here is a lower form of the cell, to which the search for this defect led.", "The film doesn't go back once this defect is undone, so its changes include a lasting rearrangement."], "nuclei": [{"nucleus": "¹⁷O of atom 151", "is": "the most changed O within 4 Å", "neighbours_(and_how_many_O_each_metal_has)": "In at 2.11 Å (6 O), In at 2.12 Å (4 O), Zn at 2.13 Å (4 O), In at 2.28 Å (3 O)", "from_the_defect_Å": 3.35, "in_the_perfect_film": "Zn at 1.94 Å (4 O), In at 2.03 Å (4 O), In at 2.03 Å (6 O)", "moved_from_there_Å": 0.27, "in_the_perfect_film_in_r²SCAN": {"C_Q_MHz": 5.72, "η": 0.7}, "C_Q_MHz": {"r²SCAN": -2.41, "LAK": -2.24, "HSE06": 2.61}, "η": {"r²SCAN": 0.98, "LAK": 0.97, "HSE06": 0.97}}, {"nucleus": "¹¹⁵In of atom 39", "is": "a metal with a share of the trapped electrons", "neighbours": "O at 2.05, 2.15 and 2.28 Å; nearest metal In at 2.88 Å", "from_the_defect_Å": 1.3, "in_the_perfect_film": "O at 2.10, 2.14, 2.14, 2.20, 2.24 and 2.25 Å; nearest metal In at 3.12 Å", "moved_from_there_Å": 2.05, "s_electrons_gained_in_r²SCAN": 0.21, "in_the_perfect_film_in_r²SCAN": {"C_Q_MHz": 150, "η": 0.26}, "C_Q_MHz": {"r²SCAN": 301, "LAK": 308, "HSE06": 323}, "η": {"r²SCAN": 0.37, "LAK": 0.35, "HSE06": 0.36}}, {"nucleus": "¹¹⁵In of atom 57", "is": "a metal with a share of the trapped electrons", "neighbours": "O at 2.11, 2.14, 2.24, 2.29 and 2.31 Å; nearest metal In at 2.88 Å", "from_the_defect_Å": 1.91, "in_the_perfect_film": "O at 2.04, 2.11, 2.12, 2.19, 2.25 and 2.37 Å; nearest metal Ga at 3.09 Å", "moved_from_there_Å": 0.15, "s_electrons_gained_in_r²SCAN": 0.05, "in_the_perfect_film_in_r²SCAN": {"C_Q_MHz": 269, "η": 0.29}, "C_Q_MHz": {"r²SCAN": -207, "LAK": -204, "HSE06": -219}, "η": {"r²SCAN": 0.63, "LAK": 0.7, "HSE06": 0.64}}], "other_atoms_within_4_Å": {"columns": "the atom (and its neighbours), its distance from the defect in Å, C_Q in MHz in the perfect film in r²SCAN, the same here in r²SCAN, LAK and HSE06, and η here in r²SCAN", "rows": ["O 73 (In3, was In4) 2.19 1.53 5.56 5.11 5.80 0.09", "In 53 (5 O) 2.50 128 -356 -353 -373 0.45", "O 133 (In3Ga) 2.65 -2.45 2.56 2.37 2.69 0.35", "O 144 (In3, was In3Zn) 3.00 3.49 4.59 4.29 4.85 0.17", "O 78 (In5, was In4) 3.07 1.55 -1.29 -1.25 -1.42 0.88", "O 95 (In3Zn) 3.08 -2.77 2.34 2.20 2.45 0.47", "O 111 (In4) 3.11 2.05 2.07 1.95 2.14 0.65", "O 154 (In2Ga) 3.17 -5.46 5.43 5.07 5.69 0.86", "O 77 (In3) 3.59 4.98 4.76 4.37 5.02 0.70", "O 175 (In3, was In4) 3.59 2.75 4.72 4.39 4.96 0.77", "In 18 (5 O) 3.61 -315 -242 -240 -257 0.39", "In 5 (6 O, was 5 O) 3.64 -247 -271 -269 -286 0.69", "O 97 (In3) 3.66 4.70 4.26 4.01 4.48 0.54", "In 35 (6 O) 3.84 -284 234 233 245 0.69", "In 36 (5 O) 3.88 -149 138 135 147 0.88", "Ga 60 (5 O) 3.98 16.9 -12.8 -12.9 -13.2 0.90"]}, "run_times": ["r²SCAN ground state, with core levels and field gradients, in VASP, 2 runs (176 to 177 atoms): 669 to 1,197 s each on 16 vCPUs (AMD EPYC).", "LAK ground state, with core levels and field gradients, in VASP (176 atoms): 630 s on 16 vCPUs (AMD EPYC).", "HSE06 ground state, with core levels and field gradients, in VASP (176 atoms): 3,205 s on 16 vCPUs (AMD EPYC)."]}